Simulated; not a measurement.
{"formula": "Cd2OS", "space_group": "Cmc2_1", "property": "relaxed structure and formation energy", "method": {"name": "r²SCAN", "program": "dft", "known_error": "On compounds other than oxides and halides in our tests, it missed measured formation enthalpies by 0.06 eV per atom and volumes by 1.6% on average. Its competing phases and elements may have used any of our builds. Put on one zero, their energies agreed within 0.13 meV per atom in nine of ten, but about one magnetic run in fifty ended in another state."}, "notes": ["A learned potential took the relaxation's first steps, and DFT finished it. No distortion of lower symmetry was looked for, except any that an order of spins or orbitals brings, so the crystal may be unstable against one.", "The hull is built from a list of measured and predicted phases of these elements, in the same method. Most of those were relaxed by a learned potential and then loosely by DFT, which in a few left the potential's cell as it was.", "A label such as Cd1 counts that element's sites, in the structure's order.", "The formation energy is relative to hcp Cd, O₂ molecules and orthorhombic S₈.", "The gap of an oxide of Zn, Cd, In or tetravalent Sn in r²SCAN is often half the real one."], "caution": "Some of these results are doubtful; see the notes after them.", "structure": {"cell": {"a": 3.66, "b": 13.643, "c": 6.087}, "sites": [["Cd", "4a", 0, 0.0644, 0], ["Cd", "4a", 0, 0.3306, 0.0594], ["O", "4a", 0, 0.0795, 0.6419], ["S", "4a", 0, 0.3188, 0.6351]], "relaxed_in": "r²SCAN", "before_relaxation": {"source": "a calculated one from the Open Quantum Materials Database", "space_group": "Cmc2_1", "cell": {"a": 3.681, "b": 13.731, "c": 6.1}, "sites": [["Cd", "4a", 0, 0.064, 0], ["Cd", "4a", 0, 0.3284, 0.0561], ["O", "4a", 0, 0.0805, 0.6389], ["S", "4a", 0, 0.3192, 0.6331]]}}, "values": {"formation_energy_eV_per_atom": -0.939, "energy_above_hull_meV_per_atom": 94, "cohesive_energy_eV_per_atom": 2.92, "band_gap_eV": 0.48, "gap_is_direct": false, "least_direct_gap_eV": 0.59, "density_g_per_cm3": 5.96, "volume_Å3_per_atom": 19.0, "magnetic_order": "none", "dimensions_of_bonding": 3, "is_polar": true, "nearest_neighbours_Å": {"Cd–O": 2.14, "Cd–S": 2.56}, "neighbours": {"Cd1": "2 O at 2.14 and 2.19 Å (119° apart) and 2 S at 2.56 Å [CdO₂S₂ tetrahedron, angles 91 to 119°]", "Cd2": "2 O at 2.26 Å (108° apart) and 3 S (1 at 2.59 and 2 at 2.78 Å) [CdO₂S₃ square pyramid]", "O": "4 Cd (1 at 2.14, 1 at 2.19 and 2 at 2.26 Å)", "S": "5 Cd (2 at 2.56, 1 at 2.59 and 2 at 2.78 Å)"}, "shortest_distances_of_other_pairs_Å": {"Cd–Cd": 3.51}, "lowest_mixture_of_other_formulas": [{"formula": "CdO", "space_group": "Fm-3m", "share_of_atoms": 0.5, "formation_energy_eV_per_atom": -1.257, "structure_is_from": "the Materials Project"}, {"formula": "CdS", "space_group": "P6_3mc", "share_of_atoms": 0.5, "formation_energy_eV_per_atom": -0.81, "structure_is_from": "the Materials Project"}], "energy_above_that_mixture_meV_per_atom": 94}, "notes_on_the_results": {"notes": ["With a gap as narrow as this crystal's, r²SCAN can put the wrong valley lowest, as it does in Ge.", "Through its 2 O and 2 S, Cd1 shares an edge with 1 Cd, and corners with 12 Cd (Cd–O/S–Cd 91 to 151°). Through its 2 O and 3 S, Cd2 shares edges with 3 Cd, and corners with 12 Cd (Cd–O/S–Cd 102 to 151°).", "Another structure of this formula, one from Alexandria in space group I-42d, lies 22 meV per atom below the crystal. That structure has a formation energy of −0.961 eV per atom and 20.2 Å³ per atom, and is listed with 8 atoms in its primitive cell. On its own mesh of k-points, that structure's gap is 0.7 eV in r²SCAN (a full calculation, which looks between those k-points, may find it up to 1 eV narrower, or closed).", "No moments survive from a start with parallel spins.", "The band gap is indirect, from a point near k = (0, 0.78, 0) to Γ. The least direct gap lies at Γ. Here k is in the reciprocal axes of the conventional cell."]}, "run_times": {"relaxation_and_ground_state": ["The learned potential PET-MAD, first guess at the structure, which DFT may not use (8 atoms): 12 s on 4 vCPUs (AMD EPYC).", "r²SCAN single point, 3 runs (8 atoms): from 13 s (60 k-points, spin-polarised) to 21 s (240 k-points) on 4 vCPUs (AMD EPYC), summing to 52 s.", "r²SCAN relaxation (8 atoms, 144 k-points, 4 steps): 17 s on 4 vCPUs (AMD EPYC).", "r²SCAN single point with band energies, 2 runs (8 atoms, 160 k-points): 13 s (bands at 11 k-points) and 42 s (bands at 152 k-points) on 4 vCPUs (AMD EPYC).", "Together these used 9.1 vCPU-minutes."]}}